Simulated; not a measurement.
{"formula": "Ca2Ni3RuGe4", "space_group": "P-4m2", "property": "Mössbauer parameters", "of": {"nucleus": "99Ru"}, "method": {"name": "r²SCAN", "program": "dft", "known_error": "In our tests its isomer shifts missed 11 measured ones by 0.06 mm/s on average, of a range of 1.9."}, "notes": ["The parameters are for atoms at rest. Velocities are for the γ ray of 89.4 keV. The coupling is eQVzz, for the excited level's tabulated quadrupole moment Q of +231 mb (Stone, IAEA, INDC(NDS)-0833, 2021).", "The isomer shift is against Ru metal, from the density at the nucleus by a straight line that is fitted to the measured shifts of 11 sites. Four of those are complex ions, which we calculated in salts of our own choice. We haven't compared this nucleus's calculated couplings with measured ones."], "values": {"sites": {"Ru": {"isomer_shift_mm_per_s": -0.36, "quadrupole_coupling_mm_per_s": 0.06, "Vzz_1e21_V_per_m2": 0.76, "asymmetry": 0, "Vzz_axis": "along c"}}}, "structure": {"cell": {"a": 4.052, "c": 9.998}, "sites": [["Ca", "2g", 0, 0.5, 0.2554], ["Ni", "1a", 0, 0, 0], ["Ni", "2g", 0, 0.5, 0.6265], ["Ru", "1b", 0.5, 0.5, 0], ["Ge", "1c", 0.5, 0.5, 0.5], ["Ge", "1d", 0, 0, 0.5], ["Ge", "2g", 0, 0.5, 0.8673]], "relaxed_in": "r²SCAN", "starting_structure": "a calculated one from the Alexandria database"}, "ground_state": {"method": "r²SCAN", "program": "dft", "energy_above_hull_meV_per_atom": 14, "magnetic_order": "none"}, "notes_on_the_results": {"notes": ["By Löwdin's projections, Ru's d orbitals hold 7.52 electrons, and dxy + dx²−y² − (dxz + dyz)/2 − dz² is −0.22, with z along the axis of Vzz. These counts move charge from anions to cations, so they compare only between sites with like neighbours, and to about 0.03 electron. A positive imbalance makes Vzz more positive, but uneven p orbitals, which aren't counted, often outweigh it."]}, "run_times": {"this_property": ["r²SCAN single point with electric field gradients (10 atoms, 2,352 k-points): 30 s on 16 vCPUs (AMD EPYC).", "r²SCAN single point with electric field gradients (10 atoms, 1,152 k-points): 75 s on 4 vCPUs (AMD EPYC).", "r²SCAN single point (10 atoms, 576 k-points): 60 s on 4 vCPUs (AMD EPYC).", "Together these used 17 vCPU-minutes."]}}